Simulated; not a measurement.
{"formula": "RuP3", "space_group": "P-1", "property": "point defect", "of": {"defect": "As on P's site", "site": ["P", "2i", 0.3297, 0.0814, 0.3195]}, "method": {"name": "r²SCAN supercell at one k-point, searched from several starting structures in PBEsol, corrected for its size, and set against HSE06's band edges", "program": "VASP 6.6.1, with our DFT code for the band edges and the permittivity, and pydefect 0.10.1 for the correction", "known_error": "This sort of defect wasn't checked systematically, but donors' levels deeper than 0.1 eV were 0.4 eV from measured ones on average, and anion vacancies' 0.6 eV; formation energies were 0.5 eV off for Schottky and Frenkel pairs, nearly all in halides, and a like calculation of neutral oxygen vacancies was 0.8 eV off."}, "notes": ["An electron that might trap itself beside it wasn't sought. Only the nearest neighbours are listed, so longer bonds may be left out.", "The remaining notes are on the crystal's structure and ground state.", "The gap in r²SCAN is typically 20 to 30% too narrow, by our tests."], "values": {"host_band_gap_eV": 1.93, "stable_charges": [0], "transition_levels": [], "formation_energy_with_fermi_level_at_valence_band_top_eV": {"0": 0.05, "-2": 4.02}, "formation_energy_with_fermi_level_in_mid_gap_eV": 0.05, "growth_for_these_energies": {"favours_the_defect": "most", "chemical_potentials_from_elements_at_0_K_eV": {"As": 0.0, "P": -0.35}, "in_equilibrium_with": ["elemental As", "solid RuP₂ from the Materials Project"]}}, "structure": {"cell": {"a": 5.895, "b": 5.953, "c": 8.118, "alpha": 68.66, "beta": 70.26, "gamma": 72.78}, "sites": [["Ru", "2i", 0.2232, 0.3664, 0.0437], ["Ru", "2i", 0.2726, 0.0699, 0.6278], ["P", "2i", 0.1604, 0.7815, 0.3424], ["P", "2i", 0.1774, 0.6619, 0.7658], ["P", "2i", 0.1825, 0.0519, 0.9409], ["P", "2i", 0.3068, 0.4713, 0.5521], ["P", "2i", 0.3297, 0.0814, 0.3195], ["P", "2i", 0.3476, 0.6832, 0.0855]], "relaxed_in": "r²SCAN", "starting_structure": "a calculated one from the Materials Project"}, "ground_state": {"method": "r²SCAN", "program": "our DFT code", "energy_above_hull_meV_per_atom": 0, "magnetic_order": "none"}, "notes_on_the_results": {"notes": ["Charges from +2 to −2 were calculated, in a supercell of 64 atoms whose images lie 9.5 Å apart. There, at one mean-value k-point, away from Γ, VASP relaxed 17 defect structures with PBEsol, and then, with r²SCAN, the best at each charge that the defect held. A relaxation stops, often at its first step in the second functional, once it is predicted to gain under 4 meV more in the first or 8 meV in the second, and that gain is counted. One that runs out of steps may have up to 50 meV left. The size correction (after Kumagai and Oba) uses a static permittivity of 20 to 21 by axis. Of three sites it is on the one that is lowest at a charge of 0, by 0.20 and 0.21 eV in PBEsol. Its other charges were started only there, and on another site its levels may differ. Of the six sites that P has, only three were calculated.", "Aligned by the mean electrostatic potential, HSE06's valence-band top lies 0.57 eV below r²SCAN's, and its conduction-band bottom 0.18 eV above r²SCAN's, whose gap is 1.17 eV with the supercell's settings. Unless it is said below, a deep level stays put while those edges move, so its depth changes by that edge's shift.", "The defect is neutral at every Fermi level, with no level in the gap. No negative state was found to be stable in the gap (though the crossing (0/−2) lies only 0.06 eV inside the conduction band).", "At a charge of 0, it has 1 P at 2.31 Å and 3 Ru at 2.44 Å, where P had 1 P at 2.21 Å and 3 Ru at 2.37 to 2.42 Å."]}, "run_times": {"this_property": ["Our DFT code, r²SCAN single point (16 atoms, 48 k-points): 12 s on 4 vCPUs (AMD EPYC).", "Our DFT code, HSE06 single point with band energies (16 atoms, 75 k-points, bands at 5 k-points): 6.0 min on 16 vCPUs (AMD EPYC).", "Our DFT code, r²SCAN single point with band energies (16 atoms, 75 k-points, bands at 4 k-points): 7 s on 16 vCPUs (AMD EPYC).", "Our DFT code, r²SCAN DFPT Γ-point phonons, permittivity and Born charges with their ground state (16 atoms, 112 k-points, further k-points of its own for the field's response): 2.4 min on 16 vCPUs (AMD EPYC).", "pydefect, finite-size charge corrections, 14 runs: 2 to 3 s each on 4 vCPUs (AMD EPYC), summing to 30 s.", "Its runs, timed or not, include those on the perfect crystal, and any on an element, but not those behind its hull of competing phases."]}}